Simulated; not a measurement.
{"formula": "RbTlFeCl4", "space_group": "P-1", "property": "refractive index and optical absorption", "method": {"name": "r²SCAN+U+rVV10 by independent particles, moved to HSE06's gap, without excitons, local fields, phonons or spin–orbit coupling", "program": "dft", "known_error": "We have no test on magnets, and in our tests on 54 other crystals with direct gaps over 1.2 eV, it missed the refractive index measured below the gap by 3% on average."}, "notes": ["In a magnet one shift for all transitions is crude, and those within an ion's own shell, which colour many such crystals, are missing. If p, d or f levels of Tl form a band edge, spin–orbit coupling mixes them, which can brighten a weak or forbidden transition, though not one that parity forbids, and can shrink the spread between polarisations.", "The onsets share the error of HSE06's gap. In our tests on 44 magnetic insulators of 3d metals, HSE06 missed the measured gap, mostly an edge of absorption, by 0.7 eV on average, and was usually too wide.", "The remaining notes are on the crystal's structure and ground state.", "In our tests on five chlorides and bromides, the gap in r²SCAN with a U was up to 1.5 eV too narrow.", "r²SCAN+U+rVV10 can choose the wrong magnetic order, or give one to a crystal that really has none.", "With a U, an order of the d orbitals can distort a crystal far more than it really does."], "caution": "Some of these results are doubtful; see the notes after them.", "values": {"refractive_index_at_long_wavelengths": 1.79, "electronic_permittivity": 3.21, "refractive_index_at_589_nm": 1.83, "refractive_index_at_589_nm_by_polarisation": {"at 13° from b": 1.81, "at 31° from a": 1.83, "at 8° from c": 1.85}, "birefringence_at_long_wavelengths": 0.035, "birefringence_at_589_nm": 0.039, "abbe_number": 29, "onset_of_direct_absorption_at_1_per_μm_eV": 3.87, "onset_above_band_gap_eV": 0.23, "onset_of_direct_absorption_at_10_per_μm_eV": 5.58, "direct_absorption_at_589_nm_per_μm": 0, "efficiency_of_an_ideal_solar_cell_0.5_μm_thick_by_direct_absorption_percent": 0.2}, "structure": {"cell": {"a": 6.801, "b": 7.006, "c": 9.112, "alpha": 90.89, "beta": 110.19, "gamma": 90.76}, "sites": [["Rb", "2i", 0.1927, 0.2507, 0.0313], ["Tl", "2i", 0.3014, 0.2464, 0.5842], ["Fe", "2i", 0.2046, 0.7446, 0.7711], ["Cl", "2i", 0.0208, 0.9991, 0.2925], ["Cl", "2i", 0.0315, 0.5084, 0.2914], ["Cl", "2i", 0.3554, 0.742, 0.0428], ["Cl", "2i", 0.4324, 0.7783, 0.639]], "relaxed_in": "r²SCAN+U+rVV10 (U = 2.5 eV on Fe)", "starting_structure": "a calculated one from the Alexandria database"}, "ground_state": {"method": "r²SCAN+U+rVV10", "program": "dft", "energy_above_hull_meV_per_atom": 51, "magnetic_order": "antiferromagnetic"}, "notes_on_the_results": {"notes": ["Every transition is moved up by 0.70 eV, which makes the least direct gap 3.66 eV, as in HSE06. The band gap in HSE06 is 3.63 eV, and without phonons nothing is absorbed between the two.", "The transition across r²SCAN+U+rVV10's least direct gap is forbidden or nearly so: its Kane energy 2|p|²/m is under 0.01 eV. The first transition at that point whose mean Kane energy is 1 eV or more lies 2.07 eV higher.", "Some polarisation reaches 1 per μm at 3.69 eV, but from 4.19 to 4.68 eV none does, and only at 4.77 eV do they all. The first polarisation lies at 43° from c and the last at 36° from a, 80° apart. In between, the strongest absorption falls back to 0.00 per μm, at 4.33 eV.", "Up to 11 eV, the mean ε₂, smoothed by 0.1 eV, has peaks of 0.19 at 4.0 eV and 4.4 at 7.0 eV.", "A weaker band lies below the main absorption, and the onset at 1 per μm may be either's.", "The remaining notes are on the crystal's structure and ground state.", "The crystal's relaxation began in space group P2_1/m with 14 atoms in the primitive cell, and didn't keep that symmetry."]}, "run_times": {"this_property": ["HSE06 single point with band energies (28 atoms, 12 k-points, bands at 6 k-points, spin-polarised): 92 s on 32 vCPUs (Intel Xeon).", "r²SCAN+U+rVV10 single point with independent-particle optics (28 atoms, 48 k-points, 24-point k-mesh for the optics, 295 bands, k·p interpolation between the k-points, spin-polarised): 4.8 min on 16 vCPUs (Intel Xeon).", "r²SCAN+U+rVV10 single point with independent-particle optics (28 atoms, 48 k-points, 1 k-point for the optics, 80 empty bands, spin-polarised): 6.0 min on 16 vCPUs (Intel Xeon).", "Together these used 3.7 vCPU-hours."]}}